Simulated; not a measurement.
{"formula": "Ag3AuSe2", "space_group": "I4_132", "property": "point defect", "of": {"defect": "Cd on Ag's site"}, "method": {"name": "HSE06 supercell at one k-point, with the atoms held where r²SCAN left them after a search in PBEsol, and corrected for its size", "program": "VASP 6.6.1, with our DFT code for the band gap and the permittivities, and pydefect 0.10.1 for the correction"}, "notes": ["Only the nearest neighbours are listed, so longer bonds may be left out.", "A shallow level's depth isn't the hybrid's own, since the model takes its mass and permittivity from the study in r²SCAN.", "The remaining notes are on the crystal's structure and ground state.", "r²SCAN puts Cu's and Ag's filled d levels too high, so such a compound's gap is typically 0.6 to 1.1 eV too narrow, and can close."], "caution": "Some of these results are doubtful; see the notes after them.", "values": {"host_band_gap_eV": 0.89, "stable_charges": [1, 0], "transition_levels": [{"charges": "+1/0", "above_valence_band_eV": 0.89, "below_conduction_band_eV": 0.0, "kind": "shallow donor"}]}, "structure": {"cell": {"a": 10.036}, "sites": [["Ag", "24f", 0.3708, 0, 0.25], ["Au", "8a", 0.125, 0.125, 0.125], ["Se", "16e", 0.2675, 0.2675, 0.2675]], "relaxed_in": "r²SCAN", "starting_structure": "a measured one from the Crystallography Open Database"}, "ground_state": {"method": "r²SCAN", "program": "our DFT code", "energy_above_hull_meV_per_atom": 0, "magnetic_order": "none"}, "notes_on_the_results": {"notes": ["Charges from +1 to −1 were calculated, in a supercell of 48 atoms whose images lie 10.0 Å apart. There, at one mean-value k-point, away from Γ, VASP relaxed ten defect structures with PBEsol, and then, with r²SCAN, the best at each charge that the defect held. A relaxation stops, often at its first step in the second functional, once it is predicted to gain under 4 meV more in the first or 8 meV in the second, and that gain is counted. One that runs out of steps may have up to 50 meV left. The size correction (after Kumagai and Oba) uses a static permittivity of 21, from our DFT code's perturbation theory with r²SCAN. That functional gives this crystal a direct gap of only 0.43 eV, so the permittivity is a rough one, from a coarse k-mesh that avoids the points of high symmetry.", "VASP then ran HSE06 on two of the defect's structures and on the perfect cell, with the atoms held. Those are the states that were stable in r²SCAN or might become so, and the hybrid hasn't tested any other charge. The valence-band top is the perfect cell's highest level, moved by r²SCAN's step from its k-point to the true top, and the gap of 0.9 eV is HSE06's by our DFT code. These values leave out spin–orbit coupling, which widens the ground state's gap by 0.02 eV.", "As the Fermi level rises through the gap, the defect's charge goes from +1 to 0. (+1/0) is shallow: no deeper state of its electron was found, and a hydrogen-like model with a calculated band mass of 0.2 free-electron masses binds it by under 0.01 eV. No negative state was found to be stable in the gap.", "Counting from the valence-band top, the study from r²SCAN's energies, in the same gap, has (+1/0) shallow, under 0.01 eV from the conduction-band bottom by a hydrogen-like model.", "At a charge of +1, it has 4 Se at 2.71 to 2.82 Å, 2 Au at 3.07 Å and 4 Ag at 3.15 to 3.22 Å, where Ag had 4 Se at 2.76 to 2.88 Å, 4 Ag at 3.04 to 3.11 Å and 2 Au at 3.04 Å.", "In HSE06 some of the charge is in a band at a charge of 0, so that state is left out.", "At a charge of −1 the extra electrons spread widely from each of the search's usual starting structures that settled in PBEsol, whose conduction band lies too low. So four distorted starting structures were relaxed again at a k-point where that band lies 0.91 eV higher. None gave a settled structure with those electrons localised in the gap. A DX centre isn't ruled out.", "These further numbers aren't settled. A state at a charge of 0 isn't counted, since some of the charge is in a band. If it is counted, then by HSE06's own states, at +1 and 0, (+1/0) lies 0.46 eV inside the conduction band. The energy of so spread an electron depends on the cell. At its one k-point, the perfect crystal's lowest empty level lies 0.77 eV above the conduction-band bottom, and the electron gains up to 0.13 eV by exchange with itself.", "The remaining notes are on the crystal's structure and ground state.", "The ground state's band edges weren't searched for again with spin–orbit coupling, so its gap with that may be too wide."], "on_the_method": {"known_error": "Twenty donors' levels were 0.13 eV from measured ones on average, but the eight deeper than 0.1 eV were 0.3 off and the worst 1.2."}}, "run_times": {"this_property": ["Our DFT code, HSE06 single point, 2 runs (24 atoms, 3×3×3 k-mesh): 1.7 min each on 16 vCPUs (AMD EPYC).", "Our DFT code, r²SCAN single point with band energies (24 atoms, 32 k-points, bands at 4 k-points): 22 s on 4 vCPUs (AMD EPYC).", "Our DFT code, r²SCAN DFPT permittivity and Born charges with their ground state (24 atoms, 3×3×3 k-mesh): 12 min on 16 vCPUs (AMD EPYC).", "Our DFT code, r²SCAN DFPT Γ-point phonons with their ground state (24 atoms, 3×3×3 k-mesh): 35 min on 16 vCPUs (AMD EPYC).", "pydefect, finite-size charge corrections, 10 runs: 2 to 3 s each on 4 vCPUs (AMD EPYC), summing to 22 s.", "Its runs, timed or not, include those on the perfect crystal, and the semilocal search for the defect's structures."]}}